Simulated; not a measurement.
{"material": "amorphous SrO on InAlAs₂", "family": "amorphous insulators on silicon, germanium and other cubic channels", "design": {"channel": "InAlAs2", "host": "Sr", "guest": null, "share": 0.4, "nitrogen": 0}, "what": "band alignment of amorphous SrO and InAlAs₂(001), as the mean of 9 stacks", "method": "A stack is periodic, with two abrupt interfaces on InAlAs₂(001), and has no native oxide, interlayer or hydrogen. No fixed charge is added. Both of the channel's faces end in Al and In. The insulator has just enough extra anions to take the electrons of the faces' cut bonds. The channel is an unstrained, ordered cell of eight atoms, and not a random alloy. The insulator was melted and quenched between the faces by the learned potential PET-MAD, with every mass set to 25 u, under restraints that keep the channel whole, its back bonds free of anions, the anions apart and the film unpolarised. Then r²SCAN relaxed it for up to about eight steps at one k-point, with the channel's inner planes held, and lined up the two sides by the potentials at their atoms. The insulator's edges are medians over 5 cells of the glass alone, which PET-MAD quenched and r²SCAN relaxed. They are from PBE0 with 1/ε∞ of exact exchange, in one snapshot of PET-MAD's zero-point and 300 K vibrations. The channel's edges are HSE06's at r²SCAN's lattice, with the valence edge raised as spin–orbit coupling raises r²SCAN's. The code is our DFT code, but for the channel's lattice and spin–orbit shift and the glass's ε∞, which are VASP's. VASP is version 6.6.1, in our patched build r9 for the channel, and our patched build r10 for the permittivity. Stacks and cells of the glass are tested by their structures, with limits of our own, and those that fail are left out of the means. A stack fails if no chain of bonds leads through its insulator, if it holds a molecule of N₂, or if it partly crystallised. A cell of the glass fails for either of the last two reasons, and also counts as partly crystallised if neighbouring cations' bond-order vectors q₆ overlap by over 0.5 on average. One with a bond between two anions is also run in r²SCAN on 2×2×2 k-points, and fails unless it has a gap of at least 0.5 eV there. Any that fail several tests are counted under only one. The method's own check against measurements was made without these tests. PET-MAD gives forces in two ways, as the gradient of its energy and by a quicker direct prediction, which needn't agree with it. The glass alone was quenched with the gradient. The stacks, and the glasses in the method's own check against measurements, were quenched with the direct forces. On average, the middles of the stacks' films are 92% as dense as the glass. The optical permittivity is from r²SCAN in VASP.", "check_against_measurements": {"summary": "This method failed its check, against internal photoemission from one group on 12 channels and photoemission from seven groups on silicon. Between channels, a change in the insulator's conduction edge over the channel's valence edge was 0.68 eV off (root mean square), where 0.5 was allowed and predicting no change gives 0.70. A change of insulator was 0.69 eV off for electrons, against 0.64, and 0.87 for holes, against 0.92. Without silica, both were about twice as far off as predicting no change. Against internal photoemission, the conduction edges of insulators other than silica lay 0.5 eV too low on silicon, on average, and 0.5 eV too high on germanium. Barriers for holes were 0.7 eV too high on average, and Al₂O₃'s and HfO₂'s on silicon 0.9 to 2.3 eV too high. Nine of the alloy channels weren't compared, SiGe among them. The channel's gap, which the barrier for electrons subtracts, is unchecked, as are the density, the permittivity and the bonds.", "properties": {}}, "caveats": ["The potential feels no long-range field, and it sets where the ions near the interface end up, and so the interface's dipole. Melting eight pairs again in r²SCAN moved their mean barriers by up to 0.7 eV, and the standard errors leave that out.", "A stack has a gap if r²SCAN gives it over 0.3 eV at its one k-point. The others are averaged in, and the mean is unsound if they are the majority.", "By our own rule, a cell is partly crystallised if its cations' strongest Bragg peak is over half a perfect crystal's. Glassy ones have 0.15 to 0.4 of it, and some lie between.", "The hybrid's gaps of these glasses can miss those of real films by about 2 eV either way. Silica's is 9.9 eV against a measured 8.9 (Afanas'ev and Stesmans, 2000)."], "percent_of_stacks_with_a_gap": 100.0, "channel_gap_ev": 1.361, "values": {"electron_barrier_ev": 1.196, "hole_barrier_ev": 1.623, "insulator_gap_ev": 4.18, "density_g_cm3": 4.264, "optical_permittivity": 3.365}, "standard_errors_of_sampling": {"electron_barrier_ev": 0.137, "hole_barrier_ev": 0.098, "insulator_gap_ev": 0.145, "density_g_cm3": 0.027, "optical_permittivity": 0.013}, "standard_deviation_between_stacks_ev": 0.248, "with_the_glass_edges_from": {"r2scan": {"electron_barrier_ev": 0.597, "hole_barrier_ev": 0.353}, "hse06": {"electron_barrier_ev": 0.806, "hole_barrier_ev": 1.06}, "dielectric_dependent_pbe0_at_rest": {"electron_barrier_ev": 1.24, "hole_barrier_ev": 1.737}}, "tests_of_the_structures": {"stacks": {"calculated": 10, "passed": 9, "partly_crystallised": 1}, "cells_of_the_glass": {"calculated": 6, "passed": 5, "partly_crystallised": 1}}, "definitions": "The barrier for holes is the channel's valence edge less the insulator's, and that for electrons is the insulator's conduction edge less the channel's. By our own rule, the glass's valence edge passes over one filled level for every 20 anions, which in oxides usually puts it 0.2 to 0.7 eV under the highest, and with nitrogen can put it further. Its conduction edge passes over up to as many empty levels that are spread over fewer than ten atoms.", "run_times": ["r²SCAN and HSE06 on the channel's crystal in our DFT code (8 atoms): 322 s on 16 vCPUs (Intel Xeon).", "melt and quench of the insulator on the channel with PET-MAD, 10 runs (238 atoms): 658 to 1,352 s each on 16 vCPUs (AMD EPYC, Intel Xeon).", "r²SCAN relaxation of the stack in our DFT code, 10 runs (238 atoms): 354 to 1,083 s each on 16 vCPUs (AMD EPYC, Intel Xeon).", "melt, quench and vibrations of the glass with PET-MAD, on its energy's gradient, 6 runs (100 atoms): 2,763 to 3,463 s each on 4 vCPUs (AMD EPYC).", "r²SCAN relaxation of the glass in our DFT code, 6 runs (100 atoms): 162 to 831 s each on 16 vCPUs (AMD EPYC, Intel Xeon).", "levels of the glass in our DFT code, once with HSE06 and twice with dielectric-dependent PBE0, 6 runs (100 atoms): 266 to 469 s each on 16 vCPUs (AMD EPYC, Intel Xeon)."]}